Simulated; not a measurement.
{"formula": "Hf2VPd", "space_group": "P4/mmm", "property": "plasma frequency and Fermi velocity", "method": {"name": "r²SCAN", "program": "The DFT code and BoltzTraP2 26.3.1", "known_error": "In our tests on 28 metals, its plasma frequencies missed the measured ones by 13% in the median and were mostly too high, most of all in the magnets Fe and FeSn, at 1.7 and 2.6 times the measured."}, "notes": ["BoltzTraP2 interpolated the bands from 848 irreducible k-points. The sums over the Fermi surface are at 300 K, without spin–orbit coupling. The plasma frequency is Drude's, unscreened. All electrons are taken to have one mean free path λ, which isn't calculated. Correlations that make electrons heavier are left out.", "These are the figures of the magnetic order that is given, and can change much with that order.", "The remaining notes are on the crystal's structure and ground state.", "A non-collinear magnetic order, of which none was calculated, may be lower.", "r²SCAN can give a metal moments that are too large, or that the real one lacks, and can choose the wrong order."], "caution": "The crystal's structure or ground state is in some doubt; see the notes after the results.", "values": {"plasma_frequency_eV": 2.71, "rms_fermi_velocity_1e5_m_per_s": 2.46, "resistivity_times_mean_free_path_1e-16_ohm_m2": 18.6, "lowest_plasma_frequency_eV": 2.49, "highest_plasma_frequency_eV": 2.81, "resistivity_times_mean_free_path_along_best_axis_1e-16_ohm_m2": 16.9, "resistivity_times_mean_free_path_along_worst_axis_1e-16_ohm_m2": 23.1}, "structure": {"cell": {"a": 3.318, "c": 6.542}, "sites": [["Hf", "2g", 0, 0, 0.246], ["V", "1c", 0.5, 0.5, 0], ["Pd", "1d", 0.5, 0.5, 0.5]], "relaxed_in": "r²SCAN", "starting_structure": "a calculated one from the Alexandria database"}, "ground_state": {"method": "r²SCAN", "program": "dft", "energy_above_hull_meV_per_atom": 12, "magnetic_order": "antiferromagnetic"}, "notes_on_the_results": {"notes": ["The plasma frequency is 2.81 eV in the ab plane and 2.49 along c, with a root mean square of 2.71. On their own k-mesh, these sums have 0.83 states per eV and atom at the Fermi level.", "The resistivity times λ is 16.9 × 10⁻¹⁶ Ω m² in the ab plane and 23.1 along c, with a harmonic mean of 18.6.", "The remaining notes are on the crystal's structure and ground state.", "In its magnetic order, a distortion strains the crystal by up to 0.3% and shifts atoms by up to 0.04 Å, which is averaged out in the structure that is given."]}, "run_times": {"this_property": ["r²SCAN single point with band energies, 8 runs (16 atoms, 864 k-points, spin-polarised): from 96 s (bands at 54 k-points) to 3.6 min (bands at 320 k-points) on 16 vCPUs (AMD EPYC), summing to 22 min.", "BoltzTraP2, band interpolation and Boltzmann transport, 4 runs (16 atoms, 18 bands): from 6 s (54 irreducible k-points) to 11 s (848 irreducible k-points) on 4 vCPUs (AMD EPYC), summing to 31 s.", "Together these used 6.0 vCPU-hours."]}}